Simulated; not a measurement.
{"formula": "Hf5Co2Ir", "space_group": "I4/mcm", "property": "Mössbauer parameters", "of": {"nucleus": "193Ir"}, "method": {"name": "r²SCAN", "program": "dft", "known_error": "These runs use's own PAW data, which differ from the ground state's."}, "notes": ["Spin–orbit coupling is left out, which can move the gradients at and beside Hf and Ir. In our tests it moved some heavy elements' by next to nothing, and Bi's in Bi₂Se₃ by over half.", "The remaining notes are on the crystal's structure and ground state.", "r²SCAN puts the magnetic metals Cr, Fe and Co too low in energy beside many of their compounds, so one that has been made can seem unstable, most of all where that element is among its competing phases."], "structure": {"cell": {"a": 6.493, "c": 13.579}, "sites": [["Hf", "4c", 0, 0, 0], ["Hf", "16l", 0.1721, 0.6721, 0.1457], ["Co", "8h", 0.3697, 0.8697, 0], ["Ir", "4a", 0, 0, 0.25]], "relaxed_in": "r²SCAN", "starting_structure": "a calculated one from the Alexandria database"}, "values": {"sites": {"Ir": {"isomer_shift_mm_per_s": 2.48, "quadrupole_splitting_mm_per_s": -0.32, "Vzz_1e21_V_per_m2": -2.07, "asymmetry": 0, "Vzz_axis": "along c"}}}, "ground_state": {"method": "r²SCAN", "program": "dft", "energy_above_hull_meV_per_atom": 87, "magnetic_order": "none"}, "notes_on_the_results": {"notes": ["The parameters are for atoms at rest. Velocities are for the γ ray of 73 keV. The splitting has the sign of eQVzz, for the ground level's tabulated quadrupole moment Q of +751 mb (Stone, IAEA, INDC(NDS)-0833, 2021).", "At Ir, a coarser mesh of k-points changes the quadrupole splitting by 0.03 mm/s.", "By Löwdin's projections in the DFT code, Ir's d orbitals hold 7.92 electrons, and dxy + dx²−y² − (dxz + dyz)/2 − dz² is +0.02, with z along the axis of Vzz. These counts move charge from anions to cations, so they compare only between sites with like neighbours, and to about 0.03 electron. A positive imbalance makes Vzz more positive, but uneven p orbitals, which aren't counted, often outweigh it.", "The isomer shift is against Ir metal, from the density at the nucleus by a straight line that is fitted to the measured shifts of 7 sites. So few sites make the known error itself unsure, and five of them are complex ions, which we calculated in salts of our own choice."]}, "run_times": {"this_property": ["r²SCAN single point with electric field gradients (16 atoms, 800 k-points): 2.7 min on 4 vCPUs (Intel Xeon).", "r²SCAN single point with electric field gradients on a coarser k-mesh as a check (16 atoms, 392 k-points): 2.9 min on 4 vCPUs (Intel Xeon).", "r²SCAN single point (16 atoms, 392 k-points): 28 s on 16 vCPUs (Intel Xeon).", "Together these used 30 vCPU-minutes."]}}